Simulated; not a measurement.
{"material": "amorphous Zr₅₁Bi₄₉ oxide", "nominal_atomic_percent": {"Bi": 17.79, "O": 63.7, "Zr": 18.51}, "how_its_cells_were_made": "The learned potential PET-MAD-S 1.6 cooled 6 melts of about 101 atoms (starting temperature 4000 to 4400 K) at 87 to 97 K/ps, with its pressure corrected to DFT's, to 45% of their starting temperature, and then to 300 K in a few ps. VASP, in r²SCAN+rVV10 without spin, then relaxed each glass's atoms and volume at 0 K. Springs kept the hot anions from pairing. So fast a quench leaves more disorder than a real glass has, and the composition may really crystallise or unmix.", "cell": "Number 1 of 6. One cell's values scatter about the glass's.", "atoms_in_the_cell": {"Bi": 18, "O": 65, "Zr": 19}, "structure": {"method": "A learned potential's quench, last relaxed in r²SCAN+rVV10 by our DFT code.", "cubic_cell_side_angstrom": 11.603, "positions_angstrom": {"Bi": [[2.74, 8.35, 7.47], [2.64, 2.71, 6.4], [9.32, 7.57, 2.58], [0.13, 5.26, 1.0], [9.87, 10.47, 8.88], [3.06, 6.34, 0.4], [8.59, 2.96, 2.98], [9.68, 2.89, 8.8], [3.13, 0.39, 10.6], [4.37, 2.64, 1.9], [5.74, 8.11, 2.59], [7.0, 5.42, 0.53], [0.89, 11.54, 6.95], [3.0, 5.87, 4.15], [9.39, 0.18, 5.16], [6.63, 8.84, 6.57], [0.11, 5.78, 8.84], [6.17, 3.03, 5.75]], "O": [[6.07, 7.26, 8.0], [3.67, 2.5, 10.75], [1.26, 7.51, 0.42], [8.38, 11.43, 11.05], [1.58, 9.65, 2.59], [3.53, 6.85, 6.31], [4.42, 9.57, 7.11], [10.28, 1.91, 4.16], [3.97, 0.67, 1.0], [9.25, 6.6, 0.63], [3.95, 3.43, 8.44], [3.83, 0.97, 6.23], [6.2, 7.63, 4.8], [9.89, 2.31, 10.83], [7.23, 9.18, 9.9], [1.83, 4.88, 10.88], [3.79, 7.12, 9.18], [3.93, 7.13, 2.71], [5.73, 7.24, 0.43], [10.56, 8.02, 4.88], [6.07, 10.77, 5.16], [8.14, 9.09, 0.82], [5.97, 4.8, 8.63], [6.73, 4.09, 4.05], [8.22, 7.07, 6.41], [11.15, 6.24, 6.8], [11.39, 9.29, 7.87], [4.7, 4.56, 5.96], [1.99, 10.7, 0.34], [11.44, 3.2, 1.81], [11.34, 10.72, 5.13], [4.1, 10.86, 3.43], [5.24, 1.77, 3.58], [9.29, 5.51, 4.27], [2.09, 5.23, 1.98], [11.16, 6.46, 2.7], [9.24, 1.3, 1.53], [6.97, 6.38, 2.68], [4.79, 9.6, 10.72], [1.26, 1.67, 10.87], [7.33, 6.5, 10.22], [5.16, 4.55, 11.34], [6.75, 11.27, 1.49], [7.54, 4.59, 6.51], [0.55, 0.68, 2.31], [0.05, 3.66, 9.03], [7.68, 1.54, 4.26], [1.37, 7.14, 4.57], [2.6, 1.93, 3.05], [10.85, 11.13, 0.3], [9.45, 4.97, 8.87], [2.11, 5.01, 8.09], [2.23, 9.7, 5.45], [10.67, 8.77, 10.84], [6.03, 0.99, 10.53], [1.87, 1.77, 8.13], [10.66, 0.55, 7.82], [6.9, 2.7, 1.36], [9.27, 7.54, 8.74], [0.79, 4.26, 4.47], [1.07, 1.49, 5.48], [8.51, 10.78, 3.45], [8.87, 9.84, 7.01], [7.53, 3.14, 10.03], [10.63, 9.3, 2.2]], "Zr": [[0.65, 9.12, 4.24], [4.04, 10.81, 5.47], [9.12, 10.76, 1.45], [7.41, 5.87, 4.8], [0.47, 9.35, 0.67], [11.26, 5.88, 4.75], [7.89, 1.77, 11.47], [6.44, 10.67, 11.16], [5.57, 7.85, 10.01], [11.31, 1.48, 0.54], [4.21, 5.47, 7.77], [0.6, 2.35, 3.6], [6.37, 0.14, 3.42], [10.02, 8.12, 6.88], [8.85, 7.96, 10.75], [7.75, 5.9, 8.18], [5.45, 3.23, 9.91], [2.1, 3.3, 9.58], [2.5, 11.49, 2.26]]}}, "density": {"method": "The volume that VASP's r²SCAN+rVV10 gave after the learned potential's quench.", "known_error": "It was 4% from the measured density (root mean square) in 45 oxide glasses and dense films.", "g_per_cm3": 6.95}, "thermal_conductivity": {"method": "Calculated by the harmonic theory of Allen and Feldman, in r²SCAN+rVV10 without spin, by our plane-wave PAW DFT code. That relaxed the cell's atoms again at its volume, to 0.003 eV/Å, and found its force constants by perturbation theory, at 500 eV and Γ. They were interpolated to 4×4×4 wavevectors, with the long-ranged forces of the Born charges. A mode's diffusivity sums its couplings to the others by the heat flux, and we gave that sum's delta function a Gaussian's standard deviation of 0.94 meV, which is four spacings of the lower half of the modes. The modes have Bose–Einstein statistics, and the structure is frozen at every temperature. Anharmonicity, the long free paths of sound waves, any electrons' heat and a film's interfaces are left out.", "known_error": "It usually reads low, and it failed its check on films. For about 55 bulk oxide glasses at room temperature, it gave a median 0.8 of the measured value, and 0.65 to 1.1 for eight in ten. About a quarter of those were measured as diffusivities, which we multiplied by our own heat capacities. For 19 oxide and nitride films the median was 0.8 too, but that range was 0.5 to 1.6, and it predicted the changes between one laboratory's films no better than assuming none. In–Zn and In–Ga–Zn oxides read 0.45 to 0.75, and no oxide of Hf or Zr could be checked. Other temperatures are nearly unchecked, and the cold values can be much lower still, as Si₃N₄'s was at 100 K.", "at_300_k_w_per_m_k": 0.64, "along_x_y_and_z_at_300_k_w_per_m_k": [0.684, 0.618, 0.617], "by_temperature_w_per_m_k": {"100 K": 0.316, "150 K": 0.44, "200 K": 0.531, "250 K": 0.595, "300 K": 0.64, "400 K": 0.694, "500 K": 0.723, "600 K": 0.74}}, "dielectric_response": {"method": "Perturbation theory in r²SCAN+rVV10 by our DFT code, on a shifted 2×2×2 mesh, with the ions' part from the harmonic modes at Γ. One soft mode can dominate that part in a cell.", "known_error": "These weren't themselves checked against measurements. In 356 oxide cells both constants were a median 2% above those of a method in VASP, whose static constant erred by about 25% against measured oxides. That one was 1.6 to 1.8 times too high for five of nine films with much La or Zr, and only 0.4 to 0.6 of the four highest measured constants, those of Nb₂O₅, SrTa₂O₆, LaLuO₃ and a bismuth borate.", "electronic_dielectric_constant": 4.84, "static_dielectric_constant": 38.0, "mean_born_charges_e": {"Bi": 4.06, "O": -2.62, "Zr": 5.11}}, "run_times": ["r²SCAN+rVV10 relaxation, perturbation theory with a field and Allen–Feldman sums in our DFT code (102 atoms): 774 s on 16 vCPUs (AMD EPYC)."]}